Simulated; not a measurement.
{"formula": "Th5PSe4", "space_group": "I4/mmm", "property": "optical response and colour of a metal", "method": {"name": "r²SCAN+rVV10", "program": "dft", "known_error": "In our tests on 21 metals, its reflectance near 633 nm missed the measured one by 4 percentage points in the median, but by 19 to 28 in copper, TiN and AuAl₂, and in an earlier test by 38 in VN."}, "notes": ["The spectrum is that of independent particles, without local fields or spin–orbit coupling. The free electrons' damping isn't calculated, but taken as 0.1 eV. The transitions between bands are smeared by 0.1 eV, and their lifetimes, which would smooth peaks and dips, are left out.", "A reflectance is a flat surface's at normal incidence, and the colour is that of its mirror reflection in daylight. They and ε are means over polarisations. The film is free-standing and has that mean ε, and the sunlight is AM1.5G. The sphere is far smaller than the wavelength, and a value for a range is a mean over photon energy. The dip is the lowest clear local minimum from 390 to 750 nm, and its place is only rough.", "The lowest plasmon is taken as the first energy at which ε₁ rises through zero with an ε₂ under 2, or under 5 if that zero is sharp. The strongest peak of energy loss can lie far higher. Over 8 eV ε₁ often grazes zero, so the plasmon can be many eV wide, and another zero could have counted. Its energy hasn't been tested against measurement."], "values": {"unscreened_plasma_energy_of_free_electrons_eV": 5.13, "least_unscreened_plasma_energy_over_polarisations_eV": 4.93, "polarisation_of_plasmon_and_onset": "none, as they are those of the mean ε", "lowest_plasmon_eV": 13.06, "interband_onset_eV": null, "reflectance_percent": {"450 nm": 18, "550 nm": 57, "633 nm": 71, "650 nm": 73}, "permittivity_at_633_nm": {"ε1": -7.9, "ε2": 5.2}, "dip_in_reflectance": {"wavelength_nm": 440, "reflectance_percent": 16}, "interband_ε2": {"0.5 eV": 25, "0.75 eV": 46, "1 eV": 33, "1.25 eV": 17, "1.5 eV": 9.1, "2 eV": 4.6, "3 eV": 4.6, "5 eV": 6.2}, "plasmonic_quality_−ε1/ε2_at_633_nm": 1.5, "colour_CIELAB": {"L*": 80, "a*": 2, "b*": 44, "C*": 44}, "sunlight_absorbed_by_an_opaque_piece_percent": 34, "daylight_through_a_10_nm_film_percent": 63, "width_of_hyperbolic_range_eV": 0.0, "absorption_of_a_small_sphere_in_water_um2_per_um3": {"400 to 700 nm": 37, "700 to 1350 nm": 4.4}, "mean_interband_ε2_from_800_to_2500_nm": 27}, "structure": {"cell": {"a": 4.176, "c": 29.547}, "sites": [["Th", "2a", 0, 0, 0], ["Th", "4e", 0, 0, 0.2014], ["Th", "4e", 0, 0, 0.4035], ["P", "2b", 0, 0, 0.5], ["Se", "4e", 0, 0, 0.1006], ["Se", "4e", 0, 0, 0.3018]], "relaxed_in": "r²SCAN+rVV10", "starting_structure": "a calculated one from the Alexandria database"}, "ground_state": {"method": "r²SCAN+rVV10", "program": "dft", "energy_above_hull_meV_per_atom": 18, "magnetic_order": "none"}, "notes_on_the_results": {"notes": ["The free electrons' plasma energy is 5.13 eV (5.2 across c and 4.9 along c). The mean ε₁ first rises through zero at 2.64 eV, but with an ε₂ of 3.2 that is too damped to count as a plasmon. With such a loss a zero counts only if its width is under a fifth of its energy, and this one's width is 0.74 eV. The lowest zero that is sharp, or has little loss, is the plasmon at 13.06 eV.", "Up to 8 eV, the mean ε₂ of the transitions between bands has local peaks of 46 at 0.8 eV, 6.3 at 3.3 eV and 9.4 at 5.6 eV. It is already over 1 at 0.3 eV, the lowest energy that is looked at, so no onset is given. A clear window, in which it stays under 1 just above the plasmon, is looked for only where the plasmon lies under 5 eV.", "Between 0.5 and 5 eV, a small sphere of it in water absorbs with its most prominent peak at 2.33 eV, where its cross-section for each volume is 68 μm² per μm³ and ε is −3.0 + 3.6i. The sphere's plasmon needs ε₁ near −3.5 and a small ε₂.", "From 6.48 eV to 6.70 eV, ε₁ is negative for one polarisation and positive for another, and that is the widest of several such stretches. But to count as hyperbolic it has to be larger in size than ε₂ in both, and no such range is 0.05 eV wide. Within that stretch it comes nearest at 6.61 eV, where ε is −0.61 + 8.5i across c and 0.66 + 8.7i along c."]}, "run_times": {"this_property": ["r²SCAN+rVV10 single point with independent-particle optics (10 atoms, 256 k-points, 128-point k-mesh for the optics, 201 bands, k·p interpolation between the k-points): 2.5 min on 4 vCPUs (Intel Xeon)."]}}